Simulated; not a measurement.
{"formula": "Fe6CoNi", "space_group": "R-3m", "property": "orbital make-up of the electronic states", "method": {"name": "r²SCAN, with Löwdin's projections of the states", "program": "our DFT code", "known_error": "In our tests on 61 crystals, our DFT code and VASP agreed within 0.05 eV on a centre and 1 point on a share nine times in ten, but another choice of orbitals often changes a share by 10 to 60% of itself, and typically moves a centre by 0.1 eV, or by 0.3 for an early metal's d and 0.7 for a metal's p."}, "notes": ["Our DFT code projects the states on free atoms' orbitals, made orthogonal by Löwdin's method, and our own script averages over energy, so counts and shares are approximate.", "A shell's centre is the mean energy of the middle 80% of its filled states, over all its element's atoms, and its marks are the means around their 10% and 90% points. Its count includes its share of the bonds, so a formally empty shell has one too.", "Energies are from the Fermi level, and states are counted down to −12 eV. A shell may have gaps between its marks, so its centre is a mean and needn't be a level. Weight in a distant band can pull a mark far out, and the centre too.", "Densities of states are of both spins, and are converged to about 5%, except beside narrow peaks and in dips. Those at the Fermi level are averaged over about 0.1 eV, so beside a steep edge they take in its tail.", "The rest of the states lies in shells that aren't named, such as most elements' outer s, or in no orbital, as between the atoms. Most metals' empty p shells aren't projected on, so their neighbours' counts and shares take in part of that weight.", "The remaining notes are on the crystal's structure and ground state.", "r²SCAN puts the magnetic metals Cr, Fe and Co too low in energy beside many of their compounds, so one that has been made can seem unstable, most of all where that element is among its competing phases.", "r²SCAN can give a metal moments that are too large, or that the real one lacks, and can choose the wrong order."], "structure": {"cell": {"a": 4.02, "c": 19.723}, "sites": [["Fe", "6c", 0, 0, 0.124], ["Fe", "6c", 0, 0, 0.249], ["Fe", "6c", 0, 0, 0.374], ["Co", "3a", 0, 0, 0], ["Ni", "3b", 0, 0, 0.5]], "relaxed_in": "r²SCAN", "starting_structure": "a calculated one from the Alexandria database"}, "values": {"filled_shells": {"Fe 3d": {"electrons_per_atom": 6.8, "centre_eV": -2.69, "lower_mark_eV": -4.9, "upper_mark_eV": -0.9}, "Co 3d": {"electrons_per_atom": 7.8, "centre_eV": -2.71, "lower_mark_eV": -4.7, "upper_mark_eV": -1.2}, "Ni 3d": {"electrons_per_atom": 8.7, "centre_eV": -3.11, "lower_mark_eV": -4.8, "upper_mark_eV": -1.7}}, "states_at_the_fermi_level_per_eV_per_atom": 0.25, "mean_states_per_eV_per_atom_in_ranges_from_the_fermi_level": {"−1.5 to 0 eV": 1.02, "−0.3 to 0 eV": 0.39, "0 to 0.3 eV": 0.32, "0 to 1.5 eV": 0.75}, "shares_at_the_fermi_level_percent": {"Fe 3d": 51, "Co 3d": 11, "Ni 3d": 6, "the rest": 33}, "states_at_the_fermi_level_per_eV_per_atom_of_its_element": {"Fe 3d": 0.17, "Co 3d": 0.21, "Ni 3d": 0.11}}, "ground_state": {"method": "r²SCAN", "program": "our DFT code", "energy_above_hull_meV_per_atom": 12, "magnetic_order": "ferromagnetic"}, "notes_on_the_results": {"notes": ["Within 1.5 eV of the Fermi level the density of states, per eV and atom and averaged over about 0.1 eV, is highest (1.70) at −1.10 eV. Within 1.5 eV of the Fermi level it is lowest (0.22) at +0.05 eV."]}, "run_times": {"this_property": ["Our DFT code, r²SCAN single point with density of states (8 atoms, 10×10×10 k-mesh, 19×19×19 k-mesh for the density of states, spin-polarised): 62 s on 16 vCPUs (AMD EPYC)."]}}